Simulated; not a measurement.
{"formula": "K2NaAgF6", "space_group": "Fm-3m", "property": "electric field gradients and quadrupole couplings", "method": {"name": "r²SCAN", "program": "dft", "known_error": "In our tests on 74 crystals, none a known magnet or with a U, 83 quadrupole couplings lay typically 10% from the measured ones, but small ones can be far off, and in four salts with nearly degenerate d orbitals Fe's Mössbauer splittings were mostly 1.6 to 3 times too large."}, "notes": ["The gradients are for atoms at rest. Vzz is the tensor's principal value of largest size.", "The gradients are those of the magnetic state, whose order, uneven filling of the orbitals or slight distortion can give a site a gradient or an asymmetry that the structure's symmetry forbids. Where it makes a site's atoms differ, the largest is given.", "The remaining notes are on the crystal's structure and ground state.", "r²SCAN can choose the wrong magnetic order, or give one to a crystal that really has none."], "caution": "The crystal's structure or ground state is in some doubt; see the notes after the results.", "structure": {"cell": {"a": 8.495}, "sites": [["K", "8c", 0.25, 0.25, 0.25], ["Na", "4a", 0, 0, 0], ["Ag", "4b", 0.5, 0.5, 0.5], ["F", "24e", 0.2575, 0, 0]], "relaxed_in": "r²SCAN", "starting_structure": "a calculated one from the Open Quantum Materials Database"}, "values": {"sites": {"K": {"Vzz_1e21_V_per_m2": 0.0}, "Na": {"Vzz_1e21_V_per_m2": 0.0}, "Ag": {"Vzz_1e21_V_per_m2": 0.0}, "F": {"Vzz_1e21_V_per_m2": 12.7, "asymmetry": 0.0, "Vzz_axis": "along ⟨100⟩ (along its bonds to Ag and Na)"}}}, "ground_state": {"method": "r²SCAN", "program": "dft", "energy_above_hull_meV_per_atom": 0, "magnetic_order": "antiferromagnetic"}, "notes_on_the_results": {"notes": ["Among the atoms of F, Vzz lies along 3 different directions.", "By Löwdin's projections, F's p orbital along the axis of Vzz holds 1.77 electrons, and the two across it 1.97 each on average. These counts move charge from anions to cations, so they compare only between sites with like neighbours, and to about 0.03 electron. In our tests such counts followed large changes of a gradient, but not always those of about 10%.", "The remaining notes are on the crystal's structure and ground state.", "Without a U, the gap in r²SCAN of a compound with moments on an open d shell can be several times too narrow."]}, "run_times": {"this_property": ["r²SCAN single point with electric field gradients (20 atoms, 108 k-points, spin-polarised): 55 s on 4 vCPUs (Intel Xeon).", "r²SCAN single point (20 atoms, 108 k-points, spin-polarised): 58 s on 4 vCPUs (Intel Xeon).", "Together these used 7.5 vCPU-minutes."]}}